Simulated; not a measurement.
{"formula": "LiCaPuF8", "space_group": "C2", "property": "effective masses", "method": {"name": "r²SCAN without spin–orbit coupling or phonons, as the bare bands' conductivity masses, averaged over each edge's carriers at 300 K", "program": "The DFT code and BoltzTraP2 26.3.1"}, "notes": ["A carrier's mass is the harmonic mean over directions.", "The distance to the next band is the least at one k-point, among the states within 0.1 eV of the edge.", "A density-of-states mass is that of one band with both spins which would hold as many carriers.", "The moments are held in their order, which a real crystal may have lost at 300 K. Another order, even of nearly the same energy, can halve or double a heavy mass.", "Values are capped at 50 mₑ. A heavier mass is only rough, and the interpolation's noise can make it far too light.", "In reality an actinide's 5f bands are much changed by spin–orbit coupling and by correlation, which are left out, so the figures for any edge that is made of them are only a rough guide.", "Coordinates of k are in the reciprocal axes of the conventional cell.", "The remaining notes are on the crystal's structure and ground state.", "A partly filled 5f shell has several states in r²SCAN, and a calculation can end in one that is up to 0.1 eV per atom above the lowest, with another gap and another ranking of the magnetic orders. An order of the 5f electrons can distort a crystal far more here than it really does: in our tests it strained a cubic one by 3.5%.", "r²SCAN puts the filled 5f levels of plutonium too high and the empty ones too low, so the real gap may be much wider than r²SCAN's, as it was by 1.5 to 2 eV in our tests of three dioxides.", "With spin–orbit coupling a gap in r²SCAN is usually too narrow, so it needn't be nearer the real one than the gap without.", "r²SCAN can choose the wrong magnetic order, or give one to a crystal that really has none."], "caution": "Some of these results are doubtful; see the notes after them.", "structure": {"cell": {"a": 6.712, "b": 10.809, "c": 4.991, "beta": 127.82}, "sites": [["Li", "2a", 0, 0, 0], ["Ca", "2b", 0, 0.3, 0.5], ["Pu", "2a", 0, 0.5621, 0], ["F", "4c", 0.1295, 0.7106, 0.3449], ["F", "4c", 0.1499, 0.1285, 0.888], ["F", "4c", 0.2172, 0.404, 0.0033], ["F", "4c", 0.2172, 0.4744, 0.5001]], "relaxed_in": "r²SCAN", "starting_structure": "a calculated one, made by putting other elements into a structure from the Materials Project or the Crystallography Open Database and relaxing it with the learned potential PET-OMat"}, "values": {"electron_mass_mₑ": 42, "electron_masses_by_direction_mₑ": {"at 12° from the normal to the bc plane": 19, "along b": "over 50", "at 12° from c": "over 50"}, "electron_density_of_states_mass_mₑ": 15, "effective_density_of_conduction_states_at_300_K_per_cm3": 1.5e+21, "conduction_bottom_at": "zone-boundary point k = (1, 0, −0.5)", "distance_to_the_next_conduction_band_of_its_spin_eV": 0.22, "distance_to_the_conduction_bottom_of_the_other_spin_eV": 0.89, "hole_mass_mₑ": 23, "hole_masses_by_direction_mₑ": {"at 7° from the normal to the ab plane": 16, "along b": 24, "at 7° from a": 34}, "hole_density_of_states_mass_mₑ": 12, "effective_density_of_valence_states_at_300_K_per_cm3": 1e+21, "valence_top_at": "Γ", "distance_to_the_next_valence_band_of_its_spin_eV": 0.0, "distance_to_the_valence_top_of_the_other_spin_eV": 0.68}, "ground_state": {"method": "r²SCAN", "program": "dft", "energy_above_hull_meV_per_atom": 48, "magnetic_order": "ferromagnetic", "kind_of_order_is_decided_in_this_method": false}, "notes_on_the_results": {"notes": ["Electrons, whose edge lies at the zone-boundary point k = (1, 0, −0.5): 19.1 mₑ at 12° from the normal to the bc plane, 64 along b and 240 at 12° from c, with a harmonic mean of 41.6. Their density-of-states mass, that of one band with both spins which would hold as many carriers as all their valleys do, is 15.3 mₑ. At the edge's own wavevector, the next band of its spin lies 0.31 eV higher. Among the states within 0.1 eV of the edge, that vertical distance falls to about 0.22 eV. The other spin's edge lies about 0.89 eV higher.", "The gap of these bands, 1.36 eV, is well under HSE06's, 3.20, so their edges may be other states than the real ones, or have other shapes.", "The remaining notes are on the crystal's structure and ground state.", "The crystal's relaxation moved far from the starting structure.", "The crystal's relaxation began in space group I-4 with 11 atoms in the primitive cell, and didn't keep that symmetry.", "The ground state's moments on plutonium are the spins alone, without the orbital moments that spin–orbit coupling brings. The real moments on plutonium, and their order, may be quite different, or they may vanish.", "The magnetic order is undecided, since the lowest states are too close to rank with confidence."], "on_the_method": {"known_error": "We have no test on magnets or on bands as narrow as its electrons' and holes', whose masses depend strongly on the functional, and whose real carriers often hop as small polarons."}}, "run_times": {"this_property": ["r²SCAN single point with band energies, 4 runs (11 atoms, 288 k-points, spin-polarised): from 51 s (bands at 85 k-points) to 1.8 min (bands at 320 k-points) on 16 vCPUs (Intel Xeon), summing to 4.9 min.", "BoltzTraP2, band interpolation and Boltzmann transport (11 atoms, 5 bands, 154 irreducible k-points): 8 s on 4 vCPUs (Intel Xeon).", "Together these used 79 vCPU-minutes."]}}